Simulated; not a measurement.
{"formula": "Ba6Au2N", "space_group": "P2_1/c", "property": "magnetic ground state among collinear orders", "method": {"name": "r²SCAN", "program": "dft", "known_error": "On metals with no moment on V to Ni or in an f shell in our tests, it told rightly whether a magnet has a net moment or is an antiferromagnet in 4 of 7, gave moments to 7 of 18 that have no magnetic order, and made weak magnets' moments several times too large. Its competing phases and elements may have used any of our builds. Put on one zero, their energies agreed within 0.13 meV per atom in nine of ten, but about one magnetic run in fifty ended in another state."}, "notes": ["The values with spin–orbit coupling rest on a further run, with no atom moved and the spins started along c. All the others leave it out.", "The polarisation is averaged over about 0.1 eV.", "r²SCAN can give a metal moments that are too large, or that the real one lacks, and can choose the wrong order."], "caution": "Some of these results are doubtful; see the notes after them.", "structure": {"cell": {"a": 7.658, "b": 8.455, "c": 13.195, "beta": 124.83}, "sites": [["Ba", "4e", 0.1237, 0.0332, 0.2363], ["Ba", "4e", 0.214, 0.7075, 0.0566], ["Ba", "4e", 0.355, 0.1624, 0.0572], ["Au", "4e", 0.2912, 0.1025, 0.7496], ["N", "2a", 0, 0, 0]], "relaxed_in": "r²SCAN", "starting_structure": "a calculated one from the Alexandria database"}, "values": {"magnetic_order": "ferromagnetic", "kind_of_order_is_decided_in_this_method": false, "net_moment_μB_per_formula_unit": 0.54, "magnetisation_T": 0.018, "spin_polarisation_at_fermi_level_percent": 8, "with_spin_orbit": {"net_spin_moment_μB_per_formula_unit": 0.41}, "without_it_on_the_same_k_points": {"net_spin_moment_μB_per_formula_unit": 0.41}, "list_of_orders": [{"order": "parallel spins", "energy_meV_per_magnetic_atom": 0}, {"order": "no moments", "energy_meV_per_magnetic_atom": 30}]}, "ground_state": {"method": "r²SCAN", "program": "dft", "energy_above_hull_meV_per_atom": 17}, "notes_on_the_results": {"notes": ["By their coarse meshes of k-points, the list's energies can be several meV off.", "The magnetic order is undecided, since a rougher run with opposed spins, which are slight within the atomic spheres, ended near or below parallel spins and wasn't followed up. The values are for the lowest of the other states. The moment lies between the atoms.", "No state is clearly lower than this one, of those found from seven collinear starts. The list's distances and energies, per Au, are from rougher runs with fewer k-points, on the structure relaxed from parallel spins. With the two compared states relaxed and with the full k-points, the best other state lies 19.2 meV per Au higher. Most of the moment lies outside the spheres of the atoms that count as magnetic, so these energies aren't couplings between those atoms' spins. One rougher run, whose opposed spins are slight within the atomic spheres, ended 4.0 meV per Au above parallel spins, and isn't counted among the other states. So parallel spins may lead by less or not at all.", "Its states at the Fermi level have no value with spin–orbit coupling, since the ground state and the further runs with it and without it don't all have the same net moment, which may or may not be the coupling's doing."]}}